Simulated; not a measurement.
{"formula": "Ag2CdSiSe2S2", "space_group": "C2", "property": "electronic permittivity and Born charges", "method": {"name": "HSE06 perturbation theory, with the ions held, on the structure from r²SCAN", "program": "dft", "known_error": "In our tests of HSE06 on 19 crystals without moments, the electronic permittivity was typically 2% from the measured one, and at worst 35% too low."}, "notes": ["Those differ slightly, which adds to the error of any difference between the runs, and can by itself fail a check.", "The indices and the reflectance, at normal incidence, hold well below the gap and above the vibrations, and the polarisability is by Clausius and Mossotti's relation. A single permittivity is a mean over directions, and the single index and the reflectance follow from the mean electronic permittivity. The principal indices are listed lowest first, and the birefringence is their spread.", "Tensors have x along a and y in the plane of a and b, and a Born tensor is that of the atom at its site's listed position, with a row for each direction of the field.", "The structure's stability wasn't tested in HSE06.", "The remaining notes are on the crystal's structure and ground state.", "r²SCAN puts Cu's and Ag's filled d levels too high, so such a compound's gap is typically 0.6 to 1.1 eV too narrow, and can close."], "caution": "Some of these results are doubtful; see the notes after them.", "values": {"electronic_permittivity": 5.98, "refractive_index": 2.44, "principal_refractive_indices": [2.428, 2.434, 2.472], "birefringence": 0.045, "reflectance_below_the_gap": 0.176, "electronic_polarisability_Å3_per_formula_unit": 28.4, "electronic_permittivity_tensor": [[5.97, 0, 0.1], [0, 5.92, 0], [0.1, 0, 6.04]], "born_charges_e": [{"site": "Ag", "mean": 1.14, "tensor": [[1.24, 0.09, 0.13], [-0.01, 1.04, 0.02], [0.07, 0, 1.14]]}, {"site": "Cd", "mean": 2.35, "tensor": [[1.85, 0, -0.4], [0, 2.72, 0], [-0.52, 0, 2.47]]}, {"site": "Si", "mean": 2.81, "tensor": [[2.78, 0, -0.18], [0, 2.82, 0], [0.06, 0, 2.84]]}, {"site": "Se", "mean": -1.74, "tensor": [[-1.44, -0.03, -0.12], [0.04, -1.71, 0.65], [-0.19, 0.72, -2.08]]}, {"site": "S", "mean": -1.98, "tensor": [[-2.12, -0.6, 0.29], [-0.74, -2.11, 0.55], [0.35, 0.49, -1.72]]}]}, "structure": {"cell": {"a": 13.061, "b": 5.675, "c": 5.685, "beta": 115.06}, "sites": [["Ag", "4c", 0.2498, 0, 0.2875], ["Cd", "2a", 0, 0.5184, 0], ["Si", "2b", 0, 0.0255, 0.5], ["Se", "4c", 0.1207, 0.7959, 0.8344], ["S", "4c", 0.1065, 0.2337, 0.3819]], "relaxed_in": "r²SCAN", "starting_structure": "a calculated one from the Open Quantum Materials Database"}, "ground_state": {"method": "r²SCAN", "program": "dft", "energy_above_hull_meV_per_atom": 33, "magnetic_order": "none"}, "notes_on_the_results": {"notes": ["The field's k-mesh was a little too coarse. So HSE06's response is corrected by two thirds of the change that r²SCAN shows from that mesh to a converged one, since HSE06's electronic permittivity changed by about that share in our tests. Uncorrected, the mean electronic permittivity is 5.83.", "Where the gap without exact exchange is narrow or closed, as it is here, HSE06's electronic permittivity can be far off."]}, "run_times": {"this_property": ["HSE06 single point (8 atoms, 48 k-points): 23 s on 16 vCPUs (AMD EPYC).", "HSE06 DFPT permittivity and Born charges with their ground state (8 atoms, 48 k-points): 19 min on 16 vCPUs (AMD EPYC).", "r²SCAN DFPT permittivity and Born charges with their ground state (8 atoms, 48 k-points): 85 s on 16 vCPUs (AMD EPYC).", "r²SCAN DFPT permittivity and Born charges with their ground state (8 atoms, 128 k-points, further k-points of its own for the field's response): 66 s on 16 vCPUs (AMD EPYC).", "Together these used 5.9 vCPU-hours."]}}